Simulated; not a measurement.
{"formula": "SrBiPaO2", "space_group": "I4mm", "property": "band gap", "method": {"name": "HSE06, without phonons or spin–orbit coupling, but for the values that name the coupling", "program": "dft", "known_error": "In our three tests on gaps that end in an empty f level, HSE06 without spin–orbit coupling lay 0 to 1.1 eV above the measured optical gap."}, "notes": ["The change that spin–orbit coupling makes to the gap is from HSE06 made self-consistent with it.", "Coordinates of k are in the reciprocal axes of the conventional cell.", "The remaining notes are on the crystal's structure and ground state.", "Few compounds of Pa have been made, so a missing competing phase is likelier than usual."], "caution": "Some of these results are doubtful; see the notes after them.", "values": {"band_gap_eV": 0.46, "gap_type": "indirect", "valence_top_at": "Γ", "conduction_bottom_at": "zone-boundary point k = (0, 0, 1)", "least_direct_gap_eV": 0.54, "least_direct_gap_at": "zone-boundary point k = (0, 0, 1)", "band_gap_with_spin_orbit_eV": 0.17, "least_direct_gap_with_spin_orbit_eV": 0.21}, "structure": {"cell": {"a": 3.977, "c": 13.321}, "sites": [["Sr", "2a", 0, 0, 0], ["Bi", "2a", 0, 0, 0.3365], ["Pa", "2a", 0, 0, 0.6889], ["O", "4b", 0, 0.5, 0.1152]], "relaxed_in": "r²SCAN", "starting_structure": "a calculated one from the Alexandria database"}, "ground_state": {"method": "r²SCAN", "program": "dft", "energy_above_hull_meV_per_atom": 0, "band_gap_eV": 0.24, "band_gap_with_spin_orbit_eV": 0.0, "magnetic_order": "none"}, "notes_on_the_results": {"notes": ["In so narrow a gap the coupling may have inverted the bands, which this calculation doesn't check.", "The remaining notes are on the crystal's structure and ground state.", "Spin–orbit coupling takes the ground state's density of states at the Fermi level from 0.00 to 0.52 per eV per atom."]}, "run_times": {"this_property": ["HSE06 single point with band energies, 6 runs (5 atoms, 147 k-points): from 4.2 min to 12 min (both of those: bands at 6 k-points) on 16 vCPUs, summing to 57 min.", "HSE06 single point (5 atoms, 147 k-points): 7.4 min on 16 vCPUs (Intel Xeon).", "HSE06+SOC single point with band energies, 4 runs (5 atoms, 147 k-points): from 33 min (bands at 3 k-points) to 89 min (bands at 11 k-points) on 16 vCPUs, summing to 4.0 h.", "Together these used 82 vCPU-hours."]}}